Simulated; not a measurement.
{"formula": "CaCuSb", "space_group": "P6_3/mmc", "property": "point defect", "of": {"defect": "V on Cu's site"}, "method": {"name": "HSE06 supercell at one k-point, with the atoms held where r²SCAN left them after a search in PBEsol, and corrected for its size", "program": "VASP 6.6.1, with our DFT code for the band gap and the permittivities, our DFT code for the step to the valence-band top, and pydefect 0.10.1 for the correction", "known_error": "Twelve levels of V to Ni in five semiconductors, none an oxide or halide, lay 0.2 eV too near the valence band on average and up to 0.75; those tests had no host whose gap r²SCAN closes. Any check of this hybrid's levels against measurement, here or in the notes, used r²SCAN's step from the supercell's highest filled level to the valence-band top. None was repeated with the hybrid's own step, which is used here. That step is calculated in our DFT code, and is taken to be the same in VASP."}, "notes": ["Charges from +4 to −4 were calculated, in a supercell of 48 atoms whose images lie 11.3 Å apart. There, at one mean-value k-point, away from Γ, VASP relaxed 49 defect structures with PBEsol, and then, with r²SCAN, the best at each charge that the defect held. A relaxation stops, often at its first step in the second functional, once it is predicted to gain under 4 meV more in the first or 8 meV in the second, and that gain is counted. One that runs out of steps may have up to 50 meV left. The size correction (after Kumagai and Oba) uses a static permittivity of 18 to 24 by axis, from our DFT code's perturbation theory with r²SCAN. That functional gives this crystal next to no gap, so the permittivity is a rough one, from a coarse k-mesh that avoids the points of high symmetry, and with the response to a field in HSE06.", "Where V has a partly filled d or f shell, its levels are less sure, since its structures and spins are r²SCAN's, and a hybrid too can misplace such a shell.", "Only the nearest neighbours are listed, so longer bonds may be left out."], "caution": "The crystal's structure or ground state is in some doubt; see the notes after the results.", "structure": {"cell": {"a": 4.432, "c": 8.241}, "sites": [["Ca", "2a", 0, 0, 0], ["Cu", "2c", "1/3", "2/3", 0.25], ["Sb", "2d", "1/3", "2/3", 0.75]], "relaxed_in": "r²SCAN", "starting_structure": "a measured one from the Crystallography Open Database"}, "values": {"host_band_gap_eV": 0.29, "stable_charges": [0, -1], "transition_levels": [{"charges": "0/-1", "above_valence_band_eV": 0.16, "below_conduction_band_eV": 0.14}]}, "ground_state": {"method": "r²SCAN", "program": "our DFT code", "energy_above_hull_meV_per_atom": 0, "magnetic_order": "none"}, "notes_on_the_results": {"notes": ["VASP then ran HSE06 on two of the defect's structures and on the perfect cell, with the atoms held. Those are the states that were stable in r²SCAN or might become so, and the hybrid hasn't tested any other charge. The valence-band top is the perfect cell's highest level, moved by HSE06's own step from its k-point to the true top, and the gap of 0.3 eV is HSE06's by our DFT code. Spin–orbit coupling is left out, and may narrow that gap by up to a few tenths of an eV. The step from the perfect cell's highest filled level to the valence-band top is 0.74 eV, by two HSE06 runs in our DFT code on r²SCAN's structures: the perfect supercell at its one k-point, and the crystal's own cell on a k-mesh. Having only one k-point shifts that level, usually downwards through the exact exchange, and counting the step from it cancels that error.", "As the Fermi level rises through the gap, the defect's charge goes from 0 to −1. (0/−1) lies 0.16 eV above the valence-band top and 0.14 eV below the conduction-band bottom. No positive state was found to be stable in the gap.", "Counting from the valence-band top, the study from r²SCAN's energies, in the same gap, has (0/−1) at 0.03 eV.", "At a charge of 0, with four unpaired electrons and 91% of the atoms' spin on one V, it has 3 Sb at 2.66 to 2.70 Å, where Cu had 3 Sb at 2.56 Å. At a charge of −1, with five unpaired electrons and 86% of the atoms' spin on one V, it has 3 Sb at 2.69 Å and 5 Ca at 3.23 to 3.28 Å, where Cu had 3 Sb at 2.56 Å and 5 Ca at 3.29 Å.", "The remaining notes are on the crystal's structure and ground state.", "The ground state's bands, in r²SCAN, touch or overlap only slightly, and that functional can close a real gap."]}, "run_times": {"this_property": ["Our DFT code, r²SCAN single point (6 atoms, 75 k-points): 5 s on 4 vCPUs (AMD EPYC).", "Our DFT code, HSE06 single point with band energies (6 atoms, 144 k-points, bands at 1 k-point): 30 s on 16 vCPUs (AMD EPYC).", "Our DFT code, r²SCAN single point with band energies (6 atoms, 196 k-points, bands at 4 k-points): 7 s on 4 vCPUs (AMD EPYC).", "Our DFT code, r²SCAN DFPT permittivity and Born charges with their ground state, stopped by an error (6 atoms, 75 k-points): 64 s on 16 vCPUs (AMD EPYC).", "Our DFT code, HSE06 DFPT permittivity and Born charges with their ground state (6 atoms, 75 k-points): 12 min on 16 vCPUs (AMD EPYC).", "Our DFT code, r²SCAN DFPT Γ-point phonons with their ground state (6 atoms, 75 k-points): 8.6 min on 4 vCPUs (AMD EPYC).", "pydefect, finite-size charge corrections, 50 runs: 2 to 4 s each on 4 vCPUs, summing to 1.9 min.", "Our DFT code, HSE06 single point of the perfect supercell for the step to the valence-band top (48 atoms, 1 k-point): 13 s on 16 vCPUs (Intel Xeon).", "Our DFT code, HSE06 single point with band edges for the step to the valence-band top (6 atoms, 147 k-points): 8 s on 16 vCPUs (Intel Xeon).", "Its runs, timed or not, include those on the perfect crystal, and the semilocal search for the defect's structures."]}}